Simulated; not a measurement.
{"formula": "BaZnO2", "space_group": "Cmcm", "property": "Seebeck coefficient against doping and temperature", "of": {"carriers": "holes"}, "method": {"name": "Boltzmann equation at a constant relaxation time, on HSE06's bands with spin–orbit coupling, as our own script fitted them to its levels and r²SCAN's", "program": "The DFT code and BoltzTraP2 26.3.1", "known_error": "In our only tests with gaps over 1 eV in r²SCAN, on three oxides and TiCoSb, whose gaps reach 2.2 eV, it fell short of all 14 measured coefficients, typically by a third."}, "notes": ["BoltzTraP2 interpolated the bands from 166 k-points that symmetry leaves distinct, and misses further points near the edges by about 1 meV.", "Each mass is that of one parabolic band with as many holes and the same conductivity or Seebeck coefficient.", "While one sign of carrier conducts, the coefficient depends on how the relaxation time changes with energy, and not on its length. The second set of values has scattering in proportion to the density of states, which in doped crystals missed measurements by more, nearly always falling short, and sometimes had the wrong sign.", "Doping only moves the Fermi level in the static crystal's bands, which is crude at 10²¹ per cm³. Phonon drag and polarons are left out, and whether the crystal can be so doped or so heated isn't calculated.", "The remaining notes are on the crystal's structure and ground state.", "The gap in r²SCAN is typically 20 to 30% too narrow, by our tests."], "caution": "Some of these results are doubtful; see the notes after them.", "structure": {"cell": {"a": 3.478, "b": 11.986, "c": 5.945}, "sites": [["Ba", "4c", 0, 0.3728, 0.25], ["Zn", "4c", 0, 0.1073, 0.25], ["O", "4a", 0, 0, 0], ["O", "4c", 0, 0.691, 0.25]], "relaxed_in": "r²SCAN", "starting_structure": "a calculated one from the Alexandria database"}, "values": {"net_doping_per_cm3": [1e+18, 1e+19, 1e+20, 1e+21], "seebeck_coefficient_microvolt_per_K": {"300 K": [661, 463, 266, 84], "600 K": [732, 534, 336, 148], "900 K": [785, 587, 390, 201]}, "seebeck_coefficient_with_scattering_by_density_of_states_microvolt_per_K": {"300 K": [628, 430, 241, 74], "600 K": [703, 505, 308, 114], "900 K": [740, 542, 343, 147]}, "seebeck_coefficient_by_axis_microvolt_per_K": {"a": {"300 K": [677, 478, 282, 100], "600 K": [767, 569, 372, 190], "900 K": [838, 640, 443, 255]}, "b": {"300 K": [595, 399, 213, 224], "600 K": [975, 779, 588, 403], "900 K": [1002, 804, 604, 390]}, "c": {"300 K": [659, 461, 264, 80], "600 K": [721, 523, 325, 130], "900 K": [760, 562, 364, 169]}}, "conductivity_over_relaxation_time_1e18_per_ohm_m_s": {"300 K": [0.015, 0.15, 1.4, 13], "600 K": [0.013, 0.13, 1.3, 12], "900 K": [0.012, 0.12, 1.2, 11]}, "conductivity_over_relaxation_time_by_axis_1e18_per_ohm_m_s": {"a": {"300 K": [0.0059, 0.059, 0.59, 6.0], "600 K": [0.0063, 0.063, 0.63, 6.6], "900 K": [0.007, 0.07, 0.7, 7.4]}, "b": {"300 K": [0.00028, 0.0027, 0.023, 0.14], "600 K": [0.0005, 0.005, 0.051, 0.8], "900 K": [0.0014, 0.014, 0.15, 1.9]}, "c": {"300 K": [0.038, 0.38, 3.7, 33], "600 K": [0.032, 0.32, 3.2, 29], "900 K": [0.027, 0.27, 2.6, 24]}}, "fermi_level_below_the_valence_band_top_eV": {"300 K": [-0.14, -0.08, -0.01, 0.09], "600 K": [-0.33, -0.21, -0.08, 0.07], "900 K": [-0.53, -0.36, -0.17, 0.03]}, "conductivity_mass_in_electron_masses": {"300 K": [1.9, 1.9, 2.0, 2.2], "600 K": [2.2, 2.2, 2.2, 2.4], "900 K": [2.4, 2.4, 2.4, 2.6]}, "seebeck_mass_in_electron_masses": {"300 K": [3.7, 3.7, 3.6, 2.9], "600 K": [3.2, 3.2, 3.1, 3.0], "900 K": [3.2, 3.2, 3.2, 3.2]}, "highest_power_factor_over_relaxation_time_1e10_W_per_m_K2_s": {"300 K": 13, "600 K": 26, "900 K": 45}, "doping_at_that_power_factor_per_cm3": {"300 K": 3e+20, "600 K": 8e+20, "900 K": 1e+21}, "seebeck_coefficient_at_that_power_factor_microvolt_per_K": {"300 K": 168, "600 K": 162, "900 K": 201}, "gap_of_these_bands_eV": 3.87}, "ground_state": {"method": "r²SCAN", "program": "dft", "energy_above_hull_meV_per_atom": 6, "magnetic_order": "none"}, "notes_on_the_results": {"notes": ["The bands are r²SCAN's, corrected by a fit to HSE06's own levels at 60 k-points. Near the edges the fit misses a point that is left out of it by about 2 meV, on average.", "The bands have a gap of 3.87 eV, against a gap of 2.82 eV in r²SCAN with spin–orbit coupling.", "Within 0.3 eV of their top, the valence bands have maxima at Γ (one valley), at Γ (one valley, 0.18 eV lower) and at Γ (one valley, 0.25 eV lower).", "The values without an axis are for grains of all orientations side by side. It can conduct under 5% as well along b as it does at best, so the coefficient there is of little use.", "The highest power factor is sought among the dopings of 10¹⁷ to 10²¹ per cm³ that give the coefficient the carriers' own sign, and leave the Fermi level within 0.5 eV of the gap. At 900 K it is still rising at one of those limits.", "The remaining notes are on the crystal's structure and ground state.", "The crystal lies 6 meV per atom above another structure of this formula, a measured one (COD 1540010) in space group P3_121."]}, "run_times": {"this_property": ["r²SCAN+SOC single point with band energies, 3 runs (8 atoms, 80 k-points): from 9 s (bands at 83 k-points) to 15 s (bands at 96 k-points) on 16 vCPUs (AMD EPYC), summing to 33 s.", "r²SCAN+SOC single point with band energies (8 atoms, 80 k-points, bands at 17 k-points): 17 s on 4 vCPUs (AMD EPYC).", "Gaussian-process model of a hybrid's correction to the bands, 3 runs: 1 s each on 4 vCPUs (AMD EPYC), summing to 3 s.", "HSE06+SOC single point with band energies, 2 runs (8 atoms, 48 k-points, light settings): 41 s (bands at 24 k-points) and 41 s (bands at 19 k-points) on 16 vCPUs (AMD EPYC).", "BoltzTraP2, band interpolation and Boltzmann transport (8 atoms, 8 bands, 166 irreducible k-points): 4 s on 4 vCPUs (AMD EPYC).", "BoltzTraP2, band interpolation and search for valleys (8 atoms, 8 bands, 166 irreducible k-points): 2 s on 4 vCPUs (AMD EPYC).", "Together these used 32 vCPU-minutes."]}}